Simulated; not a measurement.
{"formula": "C22H20Br2N4O6S2", "space_group": "P-1", "property": "electric field gradients and quadrupole couplings", "method": {"name": "r²SCAN+rVV10", "program": "dft", "known_error": "In our tests on 74 crystals, 83 quadrupole couplings of various elements lay typically 10% from the measured ones, and within 25% four times in five, though small ones can be far off."}, "notes": ["The gradients are for atoms at rest. Vzz is the tensor's principal value of largest size. A coupling is the size of eQVzz/h, for the isotope's tabulated quadrupole moment Q (Stone, IAEA, INDC(NDS)-0833, 2021). A site's number counts its element's sites in the structure's order.", "Our tests had no ²H, and no ¹⁴N in a molecule. Where water or a CH₃, NH₃ or NH₄ group turns, a measured coupling is an average, and can be far smaller.", "The remaining notes are on the crystal's structure and ground state.", "In a crystal of molecules, the gap in r²SCAN+rVV10 was typically 35 to 45% narrower than by G₀W₀ in our tests."], "structure": {"cell": {"a": 7.79, "b": 8.273, "c": 10.315, "alpha": 98.63, "beta": 97.07, "gamma": 113.65}, "sites": [["C", "2i", 0.043, 0.4978, 0.441], ["C", "2i", 0.077, 0.6321, 0.3665], ["C", "2i", 0.0948, 0.3589, 0.3957], ["C", "2i", 0.154, 0.6244, 0.2544], ["C", "2i", 0.1701, 0.3543, 0.2823], ["C", "2i", 0.2893, 0.8723, 0.856], ["C", "2i", 0.322, 0.9771, 0.7594], ["C", "2i", 0.3337, 0.725, 0.8462], ["C", "2i", 0.4108, 0.9379, 0.6575], ["C", "2i", 0.4164, 0.6845, 0.7414], ["C", "2i", 0.4595, 0.7933, 0.6487], ["H", "2i", 0.0422, 0.7451, 0.3928], ["H", "2i", 0.0776, 0.2501, 0.4467], ["H", "2i", 0.18, 0.7225, 0.1923], ["H", "2i", 0.2058, 0.2469, 0.2407], ["H", "2i", 0.2888, 0.3004, 0.9634], ["H", "2i", 0.3007, 0.6408, 0.9191], ["H", "2i", 0.4358, 0.0212, 0.5841], ["H", "2i", 0.4446, 0.5658, 0.7324], ["H", "2i", 0.4901, 0.382, 0.8887], ["H", "2i", 0.4738, 0.2367, 0.4323], ["O", "2i", 0.0377, 0.0695, 0.7501], ["O", "2i", 0.2678, 0.478, 0.1036], ["O", "2i", 0.3031, 0.2194, 0.636], ["N", "2i", 0.1993, 0.4858, 0.2121], ["N", "2i", 0.3444, 0.3098, 0.879], ["S", "2i", 0.2399, 0.1485, 0.7499], ["Br", "2i", 0.1774, 0.9201, 0.0015]], "relaxed_in": "r²SCAN+rVV10", "starting_structure": "a measured one from the Crystallography Open Database"}, "values": {"sites": {"C1": {"Vzz_1e21_V_per_m2": 2.63, "asymmetry": 0.33}, "C2": {"Vzz_1e21_V_per_m2": 3.04, "asymmetry": 0.14}, "C3": {"Vzz_1e21_V_per_m2": 3.03, "asymmetry": 0.15}, "C4": {"Vzz_1e21_V_per_m2": -2.98, "asymmetry": 0.13}, "C5": {"Vzz_1e21_V_per_m2": -2.93, "asymmetry": 0.15}, "C6": {"Vzz_1e21_V_per_m2": -3.09, "asymmetry": 0.55}, "C7": {"Vzz_1e21_V_per_m2": -1.67, "asymmetry": 0.17}, "C8": {"Vzz_1e21_V_per_m2": 2.8, "asymmetry": 0.34}, "C9": {"Vzz_1e21_V_per_m2": 3.05, "asymmetry": 0.31}, "C10": {"Vzz_1e21_V_per_m2": 3.43, "asymmetry": 0.08}, "C11": {"Vzz_1e21_V_per_m2": 2.93, "asymmetry": 0.08}, "H1": {"Vzz_1e21_V_per_m2": 2.86, "asymmetry": 0.07, "isotope": "2H", "quadrupole_coupling_size_MHz": 0.198, "highest_NQR_line_MHz": 0.151}, "H2": {"Vzz_1e21_V_per_m2": 2.86, "asymmetry": 0.08, "isotope": "2H", "quadrupole_coupling_size_MHz": 0.197, "highest_NQR_line_MHz": 0.152}, "H3": {"Vzz_1e21_V_per_m2": 2.82, "asymmetry": 0.08, "isotope": "2H", "quadrupole_coupling_size_MHz": 0.195, "highest_NQR_line_MHz": 0.15}, "H4": {"Vzz_1e21_V_per_m2": 2.86, "asymmetry": 0.08, "isotope": "2H", "quadrupole_coupling_size_MHz": 0.197, "highest_NQR_line_MHz": 0.152}, "H5": {"Vzz_1e21_V_per_m2": 3.32, "asymmetry": 0.18, "isotope": "2H", "quadrupole_coupling_size_MHz": 0.229, "highest_NQR_line_MHz": 0.182}, "H6": {"Vzz_1e21_V_per_m2": 2.75, "asymmetry": 0.06, "isotope": "2H", "quadrupole_coupling_size_MHz": 0.19, "highest_NQR_line_MHz": 0.146}, "H7": {"Vzz_1e21_V_per_m2": 2.89, "asymmetry": 0.06, "isotope": "2H", "quadrupole_coupling_size_MHz": 0.2, "highest_NQR_line_MHz": 0.153}, "H8": {"Vzz_1e21_V_per_m2": 2.84, "asymmetry": 0.05, "isotope": "2H", "quadrupole_coupling_size_MHz": 0.197, "highest_NQR_line_MHz": 0.15}, "H9": {"Vzz_1e21_V_per_m2": 2.76, "asymmetry": 0.23, "isotope": "2H", "quadrupole_coupling_size_MHz": 0.191, "highest_NQR_line_MHz": 0.154}, "H10": {"Vzz_1e21_V_per_m2": 2.8, "asymmetry": 0.07, "isotope": "2H", "quadrupole_coupling_size_MHz": 0.194, "highest_NQR_line_MHz": 0.148}, "O1": {"Vzz_1e21_V_per_m2": 12.0, "asymmetry": 0.14, "isotope": "17O", "quadrupole_coupling_size_MHz": 7.43, "highest_NQR_line_MHz": 2.22}, "O2": {"Vzz_1e21_V_per_m2": 25.8, "asymmetry": 0.43, "isotope": "17O", "quadrupole_coupling_size_MHz": 15.9, "highest_NQR_line_MHz": 4.63}, "O3": {"Vzz_1e21_V_per_m2": 11.7, "asymmetry": 0.22, "isotope": "17O", "quadrupole_coupling_size_MHz": 7.24, "highest_NQR_line_MHz": 2.15}, "N1": {"Vzz_1e21_V_per_m2": 3.84, "asymmetry": 0.08, "isotope": "14N", "quadrupole_coupling_size_MHz": 1.9, "highest_NQR_line_MHz": 1.46}, "N2": {"Vzz_1e21_V_per_m2": -8.95, "asymmetry": 0.47, "isotope": "14N", "quadrupole_coupling_size_MHz": 4.43, "highest_NQR_line_MHz": 3.84}, "S": {"Vzz_1e21_V_per_m2": 2.32, "asymmetry": 0.46, "isotope": "33S", "quadrupole_coupling_size_MHz": 3.89, "highest_NQR_line_MHz": 2.01}, "Br": {"Vzz_1e21_V_per_m2": 76.4, "asymmetry": 0.1, "Vzz_axis": "towards a neighbouring C", "isotope": "79Br", "quadrupole_coupling_size_MHz": 570, "highest_NQR_line_MHz": 286}}}, "ground_state": {"method": "r²SCAN+rVV10", "program": "dft", "energy_above_hull_meV_per_atom": 344, "magnetic_order": "none"}, "notes_on_the_results": {"notes": ["By Löwdin's projections, Br's p orbital along the axis of Vzz holds 1.18 electrons, and the two across it 1.93 each on average. These counts move charge from anions to cations, so they compare only between sites with like neighbours, and to about 0.03 electron. In our tests such counts followed large changes of a gradient, but not always those of about 10%.", "The remaining notes are on the crystal's structure and ground state.", "Its volume ends 6% smaller than in the measured structure from which it began. The calculation leaves out thermal and zero-point expansion."]}, "run_times": {"this_property": ["r²SCAN+rVV10 single point with electric field gradients (56 atoms, 75 k-points): 15 s on 16 vCPUs (AMD EPYC).", "r²SCAN+rVV10 single point (56 atoms, 75 k-points): 75 s on 16 vCPUs (Intel Xeon).", "Together these used 24 vCPU-minutes."]}}